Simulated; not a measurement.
{"formula": "BiFe(AsO4)2", "space_group": "I-4m2", "property": "band gap", "method": {"name": "HSE06, without phonons or spin–orbit coupling, but for the values that name the coupling", "program": "dft", "known_error": "In our tests on 44 magnetic insulators of 3d metals, HSE06 missed the measured gap, mostly an edge of absorption, by 0.7 eV on average, and was usually too wide."}, "notes": ["Whether the gap is direct is judged in the zone of the magnetic cell, which is twice as large as the crystal's primitive cell and folds its bands.", "That is with the moments along c, and is only an estimate, since a magnet's band edges may be other states in the two methods.", "The remaining notes are on the crystal's structure and ground state.", "r²SCAN+U can choose the wrong magnetic order, or give one to a crystal that really has none."], "values": {"band_gap_eV": 1.62, "gap_type": "direct", "least_direct_gap_eV": 1.62, "band_gap_with_spin_orbit_eV": 1.57, "sizes_of_the_largest_moments_within_atomic_spheres_μB": {"Fe": 4.23}}, "structure": {"cell": {"a": 7.011, "c": 6.182}, "sites": [["Bi", "2a", 0, 0, 0], ["Fe", "2c", 0, 0.5, 0.25], ["As", "2b", 0, 0, 0.5], ["As", "2d", 0, 0.5, 0.75], ["O", "8i", 0.1908, 0, 0.6696], ["O", "8i", 0.3272, 0, 0.0596]], "relaxed_in": "r²SCAN+U (U = 2.5 eV on Fe)", "starting_structure": "a calculated one from the Alexandria database"}, "ground_state": {"method": "r²SCAN+U", "program": "dft", "energy_above_hull_meV_per_atom": 133, "band_gap_eV": 0.84, "band_gap_with_spin_orbit_eV": 0.79, "magnetic_order": "antiferromagnetic"}, "notes_on_the_results": {"notes": ["The gap with spin–orbit coupling is HSE06's, less the 0.05 eV that the coupling takes from the gap in r²SCAN+U on this structure.", "The coupling changes the ground state's gap by at most a third, and on average narrows its direct gaps by under a third of the least one, so the bands are taken not to be inverted by it."]}, "run_times": {"this_property": ["HSE06 single point (24 atoms, 32 k-points, spin-polarised): 38 s on 16 vCPUs (AMD EPYC)."]}}